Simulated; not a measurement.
{"material": "amorphous Ge₃₁Te₃₆Se₃₃", "family": "selector and phase-change alloys", "design": {"base": "Ge", "second": "Se", "second_percent": 33, "third": "Te", "third_percent": 36, "fourth": null, "fourth_percent": 0}, "nominal_atomic_percent": {"Ge": 31.0, "Se": 33.0, "Te": 36.0}, "method": "One cell of this glass, which learned potentials quenched from the melt and DFT then relaxed. One cell's values scatter about the glass's. The melts were cooled under a load, which was chosen to bring six trial glasses near their measured densities. So fast a quench leaves more disorder than a real glass has, and the composition may really crystallise or unmix. VASP then calculated the cells in r²SCAN+rVV10 at one k-point, without spin. A cell counts as relaxed if no force is over 0.15 eV/Å. A learned potential proposes how the ions follow a strain or a field, and directions in which it slides are pinned. That can leave one cell's modulus a fifth too high. The moduli are Voigt's averages, an upper bound. Neighbours are counted within 0.4 Å of the sum of their covalent radii but not across four-membered rings, and their means are over the atoms. The mean bond length averages each kind of bond's median. The formation energy is from the elements' crystals and molecules, whose runs had their own cutoff and k-meshes, with no correction. The electrons' responses are plain r²SCAN's. The spectrum is of independent electrons on a finer mesh, with the empty bands raised by HSE06's shift. Tauc's line is fitted where α is 100,000 to 400,000 per cm. The index is at 1550 nm, from that spectrum alone. The index leaves out the defects' absorption, below the Tauc gap or under 0.25 eV in r²SCAN. A nearly gapless cell's index can be a fifth from the others'.", "check_against_measurements": {"summary": "Against measurements on chalcogenide films and glasses, this method's mean error, and its root-mean-square error in a change, were: density 3% low and 4% (32 cases, and 1 with no value); Young's modulus 14% low and 20% (32 cases); index 7% high and 11% (18 cases); dielectric constant κ 4% high and 24% (8 cases, and 2 with no value); Tauc gap 22% low and 29% (27 cases). Over amorphous materials of all sorts, they were 1% high and 2% for 50 bond lengths, and 1% high and 13% for 53 coordination numbers. Between like materials the Tauc gap did no better than predicting no change. There were too few cases to judge dielectric constant κ. No formation energy or thermal conductivity was compared.", "properties": {"density": {"bar": "met", "least_change_taken_as_resolved": "10%"}, "Young's modulus": {"bar": "missed, with an error in a change of 20%, against a bar of 13% and 44% for predicting no change", "least_change_taken_as_resolved": "22%"}, "refractive index": {"bar": "missed, with an error in a change of 11%, against a bar of 3.5% and 22% for predicting no change", "least_change_taken_as_resolved": "13%"}, "mean bond length": {"bar": "missed, with an error in a change of 2.7% among films, against a bar of 2% and 22% for predicting no change", "least_change_taken_as_resolved": "4%"}, "mean coordination number": {"bar": "missed, with an error in a change of 13% (15% among films), against a bar of 10% and 69% for predicting no change", "least_change_taken_as_resolved": "17%"}}, "failed": {"Tauc gap, between like materials": "an error in a change of 29%, against a bar of 9% and 24% for predicting no change"}}, "atoms_in_the_cell": {"Ge": 31, "Se": 33, "Te": 36}, "density_g_per_cm3": 4.876, "youngs_modulus_gpa": 20.484, "mean_coordination": 2.66, "mean_bond_length_angstrom": 2.533, "formation_energy_ev_per_atom": -0.049, "refractive_index": 3.493, "tauc_gap_ev": 0.941, "bulk_modulus_gpa": 15.436, "shear_modulus_gpa": 8.009, "hse06_gap_between_levels_at_gamma_ev": 0.485, "failures": ["It gave no response to a field. Its gap in r²SCAN is under 0.25 eV, which is too narrow for a finite field."], "structure_from_the_learned_potential": {"cubic_cell_side_angstrom": 14.705, "positions_angstrom": {"Ge": [[9.926, 12.832, 10.13], [3.105, 11.543, 14.219], [2.041, 0.297, 3.697], [0.965, 6.255, 0.773], [8.952, 5.787, 3.596], [5.545, 4.546, 3.229], [11.175, 3.088, 4.054], [7.19, 7.303, 9.597], [8.408, 0.985, 3.236], [11.83, 8.818, 7.146], [1.063, 1.153, 8.928], [2.412, 11.047, 11.226], [14.058, 2.115, 5.93], [14.338, 8.674, 10.272], [10.387, 10.854, 11.672], [1.148, 10.79, 3.418], [4.337, 5.635, 11.071], [4.578, 11.679, 2.763], [4.082, 5.907, 6.959], [11.033, 8.347, 11.817], [0.495, 9.681, 6.833], [8.869, 4.648, 10.615], [12.153, 14.027, 12.876], [6.869, 2.435, 8.991], [2.345, 7.005, 4.133], [12.695, 9.935, 4.367], [8.478, 14.314, 7.6], [8.798, 9.318, 0.063], [7.406, 9.049, 2.9], [3.69, 13.823, 0.129], [11.686, 6.666, 9.914]], "Se": [[1.977, 5.313, 5.691], [10.451, 7.027, 7.851], [13.971, 6.624, 9.164], [10.305, 12.754, 7.76], [14.434, 0.414, 4.266], [13.577, 7.991, 5.657], [9.373, 10.214, 2.23], [6.897, 14.104, 5.827], [9.356, 4.101, 5.212], [13.188, 4.072, 4.922], [4.964, 7.789, 10.198], [1.958, 9.04, 9.968], [10.693, 0.157, 11.168], [12.552, 1.213, 7.547], [0.461, 7.543, 2.74], [1.731, 4.12, 1.394], [8.476, 6.894, 11.556], [6.719, 8.339, 0.745], [7.559, 4.715, 1.962], [5.599, 13.431, 1.547], [3.592, 1.743, 4.659], [12.312, 11.645, 12.824], [1.18, 2.839, 7.269], [3.338, 10.121, 1.415], [10.465, 7.716, 14.143], [7.666, 2.778, 11.336], [10.602, 10.01, 5.489], [0.987, 11.386, 13.148], [14.183, 11.544, 5.327], [5.888, 10.344, 4.204], [7.683, 7.477, 4.667], [9.171, 1.773, 8.068], [4.496, 10.865, 12.385]], "Te": [[0.039, 14.436, 12.365], [4.012, 14.623, 12.383], [9.332, 1.171, 0.587], [11.209, 6.477, 2.568], [1.586, 0.296, 1.116], [10.81, 3.778, 1.465], [1.894, 5.749, 11.938], [7.762, 5.034, 8.223], [8.209, 13.043, 3.896], [8.19, 11.134, 13.034], [13.928, 3.331, 1.086], [5.54, 2.954, 14.122], [2.838, 9.164, 5.523], [3.482, 0.141, 8.904], [11.389, 4.211, 10.69], [7.246, 13.42, 9.951], [14.406, 12.357, 1.534], [2.865, 12.615, 4.58], [14.099, 14.016, 8.214], [5.826, 5.534, 13.274], [4.295, 6.67, 2.445], [3.062, 2.509, 12.693], [13.518, 5.587, 14.137], [5.725, 4.054, 5.748], [13.559, 8.511, 12.723], [12.712, 10.399, 9.048], [0.229, 2.229, 11.207], [10.838, 0.567, 4.297], [4.65, 2.318, 2.234], [3.817, 4.054, 9.062], [6.1, 11.183, 8.733], [2.412, 12.29, 8.897], [8.197, 9.399, 8.366], [2.437, 7.639, 13.86], [12.716, 10.133, 1.767], [11.735, 14.526, 0.741]]}}, "structure_relaxed_by_dft": {"cubic_cell_side_angstrom": 14.765, "positions_angstrom": {"Ge": [[9.933, 12.754, 10.142], [3.169, 11.547, 14.31], [2.13, 0.244, 3.756], [0.939, 6.181, 0.693], [8.977, 5.787, 3.609], [5.553, 4.555, 3.325], [11.248, 3.104, 3.973], [7.164, 7.348, 9.56], [8.458, 0.966, 3.255], [11.882, 8.892, 7.102], [0.94, 1.252, 9.034], [2.432, 11.179, 11.289], [14.116, 2.144, 5.938], [14.425, 8.811, 10.296], [10.468, 10.827, 11.695], [1.088, 10.819, 3.36], [4.384, 5.653, 11.098], [4.598, 11.638, 2.825], [4.012, 5.951, 6.984], [11.208, 8.389, 11.896], [0.454, 9.721, 6.808], [8.965, 4.797, 10.711], [12.132, 14.028, 12.915], [6.945, 2.463, 9.3], [2.314, 6.964, 4.076], [12.756, 10.005, 4.299], [8.441, 14.338, 7.664], [8.914, 9.308, 0.135], [7.471, 9.073, 2.971], [3.771, 13.799, 0.208], [11.74, 6.829, 9.916]], "Se": [[1.94, 5.322, 5.691], [10.5, 7.113, 7.848], [14.026, 6.792, 9.122], [10.275, 12.76, 7.772], [14.572, 0.451, 4.278], [13.636, 8.056, 5.604], [9.436, 10.258, 2.301], [6.873, 14.095, 5.887], [9.474, 4.105, 5.221], [13.26, 4.081, 4.86], [4.95, 7.817, 10.168], [1.956, 9.235, 9.907], [10.625, 0.037, 11.203], [12.565, 1.169, 7.481], [0.427, 7.447, 2.694], [1.749, 4.049, 1.215], [8.494, 7.066, 11.518], [6.822, 8.34, 0.807], [7.555, 4.655, 2.029], [5.652, 13.422, 1.671], [3.76, 1.589, 4.768], [12.452, 11.67, 12.714], [1.058, 2.969, 7.383], [3.411, 10.082, 1.42], [10.585, 7.712, 14.211], [7.859, 2.949, 11.588], [10.651, 10.052, 5.418], [1.041, 11.526, 13.235], [14.225, 11.616, 5.286], [5.9, 10.31, 4.283], [7.73, 7.466, 4.729], [9.15, 1.716, 8.221], [4.514, 10.88, 12.423]], "Te": [[14.709, 14.638, 12.458], [4.252, 14.701, 12.578], [9.376, 1.193, 0.564], [11.147, 6.606, 2.522], [1.657, 0.258, 1.153], [10.78, 3.791, 1.391], [1.928, 5.839, 11.853], [7.818, 5.04, 8.312], [8.249, 13.076, 3.991], [8.352, 11.149, 13.185], [13.898, 3.347, 1.077], [5.558, 3.096, 14.258], [2.76, 9.135, 5.488], [3.39, 0.294, 9.033], [11.498, 4.389, 10.751], [7.244, 13.352, 9.987], [14.515, 12.469, 1.503], [2.836, 12.567, 4.598], [14.152, 14.1, 8.254], [5.836, 5.682, 13.329], [4.318, 6.647, 2.454], [3.165, 2.437, 12.936], [13.566, 5.505, 14.068], [5.716, 4.079, 5.856], [13.727, 8.495, 12.771], [12.795, 10.502, 9.02], [0.102, 2.344, 11.281], [10.903, 0.574, 4.252], [4.609, 2.348, 2.322], [3.807, 4.076, 9.07], [5.991, 11.165, 8.757], [2.46, 12.469, 8.993], [8.09, 9.427, 8.248], [2.393, 7.638, 13.875], [12.819, 10.146, 1.733], [11.696, 14.436, 0.734]]}}, "run_times": ["melt and quench on a learned NEP in LAMMPS, and an anneal on PET-MAD-S 1.6, 6 runs (100 atoms): 852 to 1,208 s each on 4 vCPUs (AMD EPYC).", "r²SCAN+rVV10 relaxation in VASP, 6 runs (100 atoms): 388 to 2,035 s each on 16 vCPUs (AMD EPYC, Intel Xeon).", "r²SCAN response to a field in VASP, 3 runs (100 atoms): 2,576 to 2,954 s each on 16 vCPUs (AMD EPYC, Intel Xeon).", "r²SCAN+rVV10 force constants in VASP, 3 runs (100 atoms): 344 to 875 s each on 16 vCPUs (AMD EPYC).", "r²SCAN+rVV10 elastic constants in VASP, 6 runs (100 atoms): 863 to 1,526 s each on 16 vCPUs (AMD EPYC, Intel Xeon).", "HSE06 levels in VASP, 4 runs (100 atoms): 145 to 233 s each on 16 vCPUs (AMD EPYC, Intel Xeon).", "r²SCAN optical spectrum in VASP, 4 runs (100 atoms): 414 to 1,076 s each on 16 vCPUs (AMD EPYC, Intel Xeon).", "r²SCAN response to a field in VASP, with no result: 160 s on 16 vCPUs (AMD EPYC)."]}